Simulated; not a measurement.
{"formula": "Mn2ZrTe4", "space_group": "C2/m", "property": "Bader charges", "method": {"name": "r²SCAN+rVV10, with Bader's analysis of the density", "program": "our DFT code", "known_error": "In our tests on over 100 crystals, our DFT code's and VASP's mean charges of an element differed by 0.01 e in the median, and by about 0.3 e at most, in perchlorates, where our DFT code's match a calculation with all the electrons."}, "notes": ["Sites are numbered by element in the order of the structure's list, and are given only where an element's atoms differ by 0.05 e or more.", "A Bader charge is not an oxidation state: in a salt it's usually smaller, and in an alloy it also counts how the atoms share the space.", "Our own script averages the atoms' charges, and gives any maximum of the density on a bond between two like atoms of a non-metal or metalloid to those atoms.", "Electrons between the atoms, as in an electride, count as an atom's unless the density has a maximum there.", "The values leave out spin–orbit coupling.", "The remaining notes are on the crystal's structure and ground state.", "r²SCAN+rVV10 can give a metal moments that are too large, or that the real one lacks, and can choose the wrong order."], "caution": "The crystal's structure or ground state is in some doubt; see the notes after the results.", "structure": {"cell": {"a": 14.676, "b": 4.04, "c": 7.184, "beta": 117.53}, "sites": [["Mn", "4i", 0.2588, 0, 0.3019], ["Zr", "2a", 0, 0, 0], ["Te", "4i", 0.1142, 0, 0.4503], ["Te", "4i", 0.3641, 0, 0.0306]], "relaxed_in": "r²SCAN+rVV10", "starting_structure": "a calculated one from the Alexandria database"}, "values": {"mean_charges_e": {"Mn": 0.96, "Zr": 1.73, "Te": -0.91}, "charges_of_unlike_sites_e": {"Te1": -0.88, "Te2": -0.94}, "mean_basin_volumes_Å3": {"Mn": 13.7, "Zr": 15.2, "Te": 36.6}}, "ground_state": {"method": "r²SCAN+rVV10", "program": "our DFT code", "energy_above_hull_meV_per_atom": 48, "magnetic_order": "antiferromagnetic"}, "notes_on_the_results": {"notes": ["The remaining notes are on the crystal's structure and ground state.", "The ground state's bands, in r²SCAN+rVV10, touch or overlap only slightly, and that functional can close a real gap."]}, "run_times": {"this_property": ["Our DFT code, r²SCAN+rVV10 single point with Bader charges (7 atoms, 480 k-points, spin-polarised): 48 s on 16 vCPUs (AMD EPYC)."]}}